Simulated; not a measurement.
{"defect": "a dangling bond on N, backed by three Ga", "passivant": "OH", "place": "1.3 Å into the GaN from interface 2, the N face, (000-1), of GaN under Al₂O₃", "stack": "Al₂O₃ on GaN(0001)", "series": ["one dangling bond's passivants (at H167, a dangling bond on N, backed by three Ga) in a stack of Al₂O₃ on GaN(0001), by the passivant", "OH on the dangling bonds in a stack of Al₂O₃ on GaN(0001)"], "model": "The clean cell has 285 atoms and is 11.5 × 11.5 Å in the plane. It repeats 13 Å of GaN and 11 Å of amorphous Al₂O₃, with no vacuum. The cell is a periodic stack of 13 Å of GaN(0001), at its own r²SCAN lattice in the plane, and 11 Å of amorphous Al₂O₃, of about 3.2 g/cm³. The channel's two faces have 14 Ga–O, 12 N–Al, 3 N–H and 1 Ga–H bonds. The film has just enough oxygen to close every shell. The learned potentials NEP89 and PET-MAD melted the film and cooled it over about 110 ps, with restraints that kept the faces' chosen bonds, the layers and a small dipole, and hindered its crystallising. It was chosen from several such quenches for a clean gap and a weak field in the channel, in r²SCAN. r²SCAN made and undid 24 defects in it, to let it settle, and relaxed its atoms and its period. A real interface has many local structures, and this is only one model. The disorder of so small a cell leaves a built-in field of about 0.9 V/nm in the film, in HSE06, which shifts its levels with depth. The Al₂O₃ has partly ordered, following the crystal, with its O in five planes, so it is no true glass, though its band edges are taken as the glass's.", "method": "Plane-wave PAW DFT in our DFT code, with waves that fade out about a cutoff of 510 eV and end at 561, the one k-point (¼, ¼, ¼) and 0.01 eV of Gaussian smearing. The meta-GGA r²SCAN and the screened hybrid HSE06 each relaxed all the atoms, at a fixed lattice. The learned potential PET-MAD, which knows no charge, relaxed 11 starts of the bare defect and 94 with the passivant, and proposed their forms. Rough neutral single points, and then the relaxed states' orbitals, suggested which charges could be stable with the Fermi level between about -1.5 and 4.0 eV on HSE06's scale below. No charge past ±4 was tried, nor past ±2 in a cell that differs from the clean one only by an O atom or an added H. r²SCAN relaxed the likeliest forms, and any that were built by rule, with the charge +1, 0 or −1 when bare and +2, +1 or 0 with the passivant. In each charge that the passivated one held, it also relaxed any new form among the lowest two that another learned potential found from those forms and 32 or more distortions. For the passivated defect that search had two rounds, whose starts and forms are counted together, repeats included. The second had more and other distortions, and handed up to twice as many forms to r²SCAN. HSE06 relaxed the lowest of them, and further starts. Each charge's lowest state was then solved again with a free spin and a search for lower electronic states. A charge counts only if it stays at the defect, and its periodic images are removed by this study's own solution of Komsa and Pasquarello's model for layered dielectrics. The single points are only of the charges that HSE06 holds. So small a cell can't show a shallow level. A layer's band edges are calculated apart, in the same functional on a k-mesh, and lined up by the potential at its inner atoms. They are the bulk material's, and lack a thin layer's confinement, though a monolayer's are those of the lone sheet. A crystal's have r²SCAN's shift from spin–orbit coupling, which nothing else has, and a glass's lie in the tails of its bands. No energy has vibrations or temperature.", "known_errors": "Against 10 measured activation energies of H₂'s reaction with dangling bonds and of the H's loss, with zero-point terms, HSE06 was 0.35 eV off on average (16% of their size). That missed our marks, but beat predicting no change between like cases. The others' mean misses were: HISS 0.36 eV (17%), r²SCAN 0.39 eV (18%). At the Si and Ge of a channel, its barriers counted from H₂ in the gas were on average 0.33 eV too low (21%), and its energies to free an H atom 0.48 eV too high (18%). Some of the measured barriers count from H₂ dissolved in the oxide, which could move that first error by 0.1 eV (6%) either way. Those are all in Si, SiGe, SiC or SiO₂, and no other material's, passivant's or step's energy was checked. r²SCAN's anharmonic X–H stretches were on average 2.6% from 12 measured ones, some of them on free surfaces. That failed our check, as it did no better between like cases than predicting no change. Against 10 measured levels of dangling bonds at Si and SiC under SiO₂, HSE06 was 0.58 eV off on average (28% of the gap). That failed our check, as it did no better between like cases than predicting no change. On Si its +1/0 levels were on average 0.31 eV too low (28%), and its 0/−1 levels 0.13 eV too high (12%). On SiC those of a C adatom over a second-layer C, which may not be the measured centre, were 2.01 eV too high (62%). On the hollow site, which was tried afterwards, its +1/0 level was 0.43 eV too low (13%), and its 0/−1 level 0.92 eV too high (28%). Against 46 measured levels of main-group defects in bulk crystals, placed in the middle of such stacks' channels, HSE06 gave a value for 43, and was 0.13 eV off on average (7% of the gap). That missed our marks, but beat predicting no change between like cases. Against 24 measured levels of transition metals placed likewise, HSE06 was 0.18 eV off on average (13% of the gap). That passed our check. Against 9 measured levels in insulators, which are less surely assigned, HSE06 gave a value for 7, and was 0.54 eV off on average (8% of the insulator's calculated gap), mostly too low. That missed our marks, but beat predicting no change between like cases. Against 36 measured valence offsets at insulators, HSE06 was 0.73 eV off on average (36% of their size), mostly too low. That missed our marks, but beat predicting no change between like cases. HSE06's isotropic hyperfine couplings were a median of 22% from 9 measured ones. That missed our marks, but beat predicting no change between like cases. This stack's HSE06 barrier for holes from GaN into amorphous Al₂O₃, at its (0001) face, is 0.65 eV (60%) under the median of 5 laboratories' measurements, which span 1.4 eV. This stack's HSE06 barrier for holes from GaN into amorphous Al₂O₃, at its (000-1) face, is 0.56 eV (28%) under one laboratory's measurement. This stack's HSE06 barrier for electrons from GaN into amorphous Al₂O₃, at its (0001) face, is 0.40 eV (18%) under one laboratory's measurement. A 4×4 k-mesh moved r²SCAN's formation energies of seven defects by up to 0.03 eV (about 1%) in a stack on Si that is 12 Å wide, and a Si vacancy's by 0.18 eV (about 5%) in one of 11 Å. The search for forms had one round unless the method says two, and it can miss a lower one, above all in a glass. After one round, a harder search put some charge over 0.1 eV lower in r²SCAN in 18 of 70 random defects, by 0.55 eV on average (19% of those formation energies) and up to 1.3. After two, a third round did so in 8 of 50 others, by 0.47 eV on average (23% of those formation energies) and up to 1.0. A state with fewer than two unpaired electrons had our DFT code's light search for lower electronic states, and its standard one lowered none of 180 such states. In 139 defects, VASP's r²SCAN levels on the same structures differed by 0.02 eV on average (0.8% of the first layer's HSE06 gap). In 73 cases drawn at random, a wider search from another seed found a passivated form over 0.1 eV lower in r²SCAN for 21, by up to 3.44 eV (74% of its binding energy). In 69 cases, VASP's r²SCAN binding energy on the same structures differed by 0.03 eV on average (0.5%).", "notes": ["The stack was built round an H atom at this site, so a larger passivant may have less room than one that was there as the insulator grew.", "In each charge the search preferred forms in which the passivant stays as a cap on that atom. One with other bonds can be lower.", "With the passivant: None of the other charges that were tried gave HSE06 a deep level in that range. This cell can't show a shallow level.", "With the passivant: In charge 0 it lies 0.1 Å into the GaN from interface 2, the N face, (000-1), of GaN under Al₂O₃."], "conventions": "Edges, levels and orbitals count from each functional's own valence edge of GaN, where that layer comes nearest to the bare defect. A built-in field makes that edge vary with depth, which moves any energy that changes the charge. A binding energy is what it takes to remove the passivant, and a reaction energy is negative where passivation gives energy off. An energy at an edge or at mid-gap has the Fermi level there in GaN, and each defect in its lowest held charge. Atoms keep their numbers in the clean stack, added ones follow those, and z runs across the layers. Each near atom is at its periodic image nearest the defect, so a bond may cross the cell's edge. An IAO charge is an atom's charge in our DFT code's intrinsic atomic orbitals.", "band_edges_eV": {"HSE06": {"GaN": {"valence": 0.0, "conduction": 3.21}, "amorphous Al₂O₃": {"valence": -1.45, "conduction": 3.98}}, "HISS": {"GaN": {"valence": 0.0, "conduction": 4.06}, "amorphous Al₂O₃": {"valence": -1.72, "conduction": 4.79}}, "TASK": {"GaN": {"valence": 0.0, "conduction": 3.11}, "amorphous Al₂O₃": {"valence": -1.28, "conduction": 4.83}}, "r²SCAN": {"GaN": {"valence": 0.0, "conduction": 2.36}, "amorphous Al₂O₃": {"valence": -1.18, "conduction": 3.19}}, "G₀W₀ from HSE06, in the bulk crystal, on HSE06's scale, with no like correction to the defect's levels": {"known_error": "G₀W₀'s edges aren't shown to be better than the hybrids'. It has no vertex terms or vibrations, its gap of Si is 1.41 eV, or 26% over the 1.12 measured at room temperature, and a start from r²SCAN made seven crystals' gaps 6 to 15% narrower.", "GaN": {"valence": -0.8, "conduction": 3.11}}}, "binding_energy_eV": {"against a free OH radical": {"with both in charge 0": {"HSE06": 2.1, "HISS": 2.08, "r²SCAN": 2.13}, "at the valence edge": {"HSE06": 2.1, "HISS": 2.08, "r²SCAN": 2.13}, "at mid-gap": {"HSE06": 1.85, "HISS": 1.84, "r²SCAN": 1.77}, "at the conduction edge": {"HSE06": 0.24, "HISS": -0.19, "r²SCAN": 0.59}}}, "reaction_energy_at_mid-gap_eV": {"exchanging atoms with O₂ molecules and H₂ molecules": {"HSE06": -1.46, "HISS": -1.61, "r²SCAN": -1.32}, "from H₂O, giving off 1/2 H₂": {"HSE06": 1.16, "HISS": 1.15, "r²SCAN": 1.17}}, "effect on the gap of GaN": {"bare, it has a deep level in the gap; with the passivant, it is neutral across the gap": ["HSE06", "HISS", "r²SCAN"]}, "lowest_held_charges_as_the_Fermi_level_rises_through_that_gap": {"bare": {"HSE06": ["0", "−1"], "HISS": ["0", "−1"], "TASK": ["0", "−1"], "r²SCAN": ["0", "−1"]}, "passivated": {"HSE06": ["0"], "HISS": ["0"], "r²SCAN": ["0"]}}, "charge_transition_levels_eV": {"bare": {"0/−1": {"HSE06": 1.35, "HISS": 1.79, "TASK": 0.79, "r²SCAN": 0.83}}, "passivated": "No deep level was found."}, "agreement_of_the_functionals": {"spread_of_the_binding_energy_at_mid-gap": "0.08 eV, or 4% of HSE06's binding energy", "all_give_the_reaction_with_the_elements_one_sign": true, "all_give_one_effect_on_the_gap": true}, "bare_at_mid-gap_in_HSE06": [{"charge": "−1", "net_spin_moment_mu_B": 0, "atoms": [{"atom": "N4", "bonds_angstrom": {"Ga19": 1.86, "Ga22": 1.861, "Ga18": 1.862}, "bond_angles_degrees": [112.7, 112.9, 113.1], "iao_charge": -0.92, "iao_charge_in_the_clean_stack": -0.82}], "largest_move_of_a_host_atom_angstrom": {"within 5 Å": 0.09, "beyond": 0.07}, "localised_orbitals": [{"eV": 0.82, "spin": "both", "filling": 1.0, "share_on_the_near_atoms": 0.91, "largest_shares": {"N4": 0.63}}], "included_correction_for_periodic_images_eV": 0.11}], "passivated_in_HSE06": [{"charge": "0", "net_spin_moment_mu_B": 0, "atoms": [{"atom": "O286", "bonds_angstrom": {"H287": 0.982, "N4": 1.441}, "bond_angles_degrees": [108.2], "iao_charge": -0.45}, {"atom": "H287", "bonds_angstrom": {"O286": 0.982}, "iao_charge": 0.37}, {"atom": "N4", "bonds_angstrom": {"O286": 1.441, "Ga22": 1.954, "Ga19": 1.964, "Ga18": 1.965}, "bond_angles_degrees": [95.8, 101.4, 112.7, 114.2, 114.4, 116.6], "iao_charge": -0.49, "iao_charge_in_the_clean_stack": -0.82}], "new_bonds_angstrom": {"N4–O286": 1.44, "O286–H287": 0.98}, "largest_move_of_a_host_atom_angstrom": {"within 5 Å": 0.19, "beyond": 0.06}, "included_correction_for_periodic_images_eV": 0.0, "near_atoms_angstrom": {"O286": [0.02, -0.38, -0.31], "H287": [0.13, 0.48, -0.78], "N4": [-0.15, -0.1, 1.09], "Ga22": [1.65, 0.42, 1.61], "O242": [0.5, 1.91, -1.48], "Ga19": [-1.54, 1.21, 1.56], "Ga18": [-0.64, -1.94, 1.6], "O264": [-2.37, -0.48, -1.46], "O245": [1.64, -1.76, -1.73], "Al280": [2.94, -0.89, -0.95], "Al222": [2.14, 2.24, -0.93], "Al220": [-1.09, 2.85, -1.2], "N3": [0.66, -3.14, 0.83], "Al223": [0.7, -3.11, -1.07], "O205": [0.16, -0.14, -3.45], "O282": [-1.42, 1.71, -2.86], "Al273": [0.4, 1.67, -3.32], "N37": [1.59, 0.41, 3.53], "N34": [-1.51, 1.17, 3.5], "N33": [-0.64, -1.9, 3.52], "Ga49": [-0.19, -0.11, 4.14]}}], "hydrogen's_vibrations_in_r²SCAN": {"charge": "0", "stretches_with_only_that_bond's_atoms_moving_per_cm": [{"bond": "O286–H287", "length_angstrom": 0.988, "with_H": {"harmonic": 3232, "anharmonic_fundamental": 2909}, "with_D": {"harmonic": 2353, "anharmonic_fundamental": 2184}}]}, "higher_forms_with_the_passivant": {"charge 0": {"r²SCAN": [{"eV_higher": 0.12, "net_spin_moment_mu_B": 0, "new_bonds_angstrom": {"N4–O286": 1.47, "O286–H287": 0.98}}, {"eV_higher": 0.21, "net_spin_moment_mu_B": 0, "new_bonds_angstrom": {"N4–O286": 1.47, "O286–H287": 0.98}}]}}, "charges_tried_and_not_held_with_the_passivant": {"HSE06": {"+1": "a hole lay in the stack's own filled states, wholly or in part"}, "r²SCAN": {"+2": "a hole lay in the stack's own filled states, wholly or in part", "+1": "a hole lay in the stack's own filled states, wholly or in part"}}, "run_times": ["r²SCAN relaxation in our DFT code, 7 runs (284 to 285 atoms): 73 to 190 s each on 16 vCPUs (AMD EPYC).", "search of the defect's forms with the learned potential PET-MAD, 3 runs (284 to 286 atoms): 129 to 779 s each on 16 vCPUs (AMD EPYC, Intel Xeon).", "r²SCAN single point with a search for lower states in our DFT code, 3 runs (284 to 285 atoms): 127 to 193 s each on 16 vCPUs (AMD EPYC).", "r²SCAN rough single points on the proposed forms in our DFT code, 7 runs (284 to 286 atoms): 76 to 170 s each on 16 vCPUs (AMD EPYC, AMD EPYC 9755, Intel Xeon, Intel Xeon 6975P-C).", "HSE06 relaxation in our DFT code, 3 runs (284 to 285 atoms): 340 to 743 s each on 16 vCPUs (AMD EPYC).", "HSE06 single point with a search for lower states in our DFT code (285 atoms): 611 s on 32 vCPUs (AMD EPYC).", "HSE06 relaxation in our DFT code (284 atoms): 369 s on 32 vCPUs (AMD EPYC).", "HSE06 single point with a search for lower states in our DFT code, 3 runs (284 atoms): 36 to 45 s each on one H200.", "HISS single point with a search for lower states in our DFT code, 2 runs (284 atoms): 52 to 55 s each on one H200.", "HISS single point with a search for lower states in our DFT code (285 atoms): 607 s on 32 vCPUs (AMD EPYC).", "TASK single point with a search for lower states in our DFT code, 3 runs (284 to 285 atoms): 132 to 219 s each on 16 vCPUs (AMD EPYC).", "r²SCAN relaxation in our DFT code, 14 runs (286 atoms): 12 to 35 s each on one H100.", "relaxations with a learned potential, and not DFT, 2 runs (286 atoms): 9 to 19 s each on one shared H100.", "r²SCAN single point with a search for lower states in our DFT code (286 atoms): 13 s on one H100.", "HSE06 relaxation in our DFT code, 2 runs (286 atoms): 19 to 30 s each on one H100.", "HSE06 single point with a search for lower states in our DFT code (286 atoms): 38 s on one H100.", "HISS single point with a search for lower states in our DFT code (286 atoms): 54 s on one H100.", "r²SCAN displacements of hydrogen in our DFT code (286 atoms): 465 s on 16 vCPUs (Intel Xeon 6975P-C)."]}